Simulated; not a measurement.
{"formula": "Ti2MnGe2", "space_group": "P4/mbm", "property": "magnetic ground state among collinear orders", "method": {"name": "r²SCAN", "program": "dft", "known_error": "On metals of V to Ni other than oxides and halides in our tests, it told rightly whether a magnet has a net moment or is an antiferromagnet in 82 of 96, made strong magnets' net moments 14% too large on average, and gave moments to 13 of 22 that have no magnetic order. Its competing phases and elements may have used any of our builds. Put on one zero, their energies agreed within 0.13 meV per atom in nine of ten, but about one magnetic run in fifty ended in another state."}, "notes": ["The moments are spins alone, and a site's is that within a sphere whose radius is about 0.4 of its atom's shortest bond.", "The polarisation is averaged over about 0.1 eV.", "Moments that are too large can reverse the polarisation's sign, as they do in iron.", "In our tests r²SCAN made most magnetic metals' net moments too large, a few by over half. A weak moment can be several times too large, and even a large one may not be real."], "caution": "Some of these results are doubtful; see the notes after them.", "structure": {"cell": {"a": 6.53, "c": 3.656}, "sites": [["Ti", "4g", 0.1698, 0.6698, 0], ["Mn", "2b", 0, 0, 0.5], ["Ge", "4h", 0.3654, 0.8654, 0.5]], "relaxed_in": "r²SCAN", "starting_structure": "a calculated one from the Alexandria database"}, "values": {"magnetic_order": "ferromagnetic", "kind_of_order_is_decided_in_this_method": true, "net_moment_μB_per_formula_unit": 2.19, "magnetisation_T": 0.33, "site_moments_μB": {"Ti": -0.46, "Mn": 3.42}, "spin_polarisation_at_fermi_level_percent": 4, "list_of_orders": [{"order": "parallel spins", "energy_meV_per_magnetic_atom": 0}, {"order": "spins opposed in none of the Mn–Mn pairs at 3.66 Å, half at 4.62 Å and half at 6.53 Å", "energy_meV_per_magnetic_atom": 60}, {"order": "spins opposed in none of the Mn–Mn pairs at 3.66 Å, half at 4.62 Å and all at 6.53 Å", "energy_meV_per_magnetic_atom": 76}, {"order": "spins opposed in none of the Mn–Mn pairs at 3.66 Å, all at 4.62 Å and none at 6.53 Å", "energy_meV_per_magnetic_atom": 103}, {"order": "spins opposed in all of the Mn–Mn pairs at 3.66 Å, all at 4.62 Å and none at 6.53 Å", "energy_meV_per_magnetic_atom": 194}]}, "ground_state": {"method": "r²SCAN", "program": "dft", "energy_above_hull_meV_per_atom": 54}, "notes_on_the_results": {"notes": ["By their coarse meshes of k-points, the list's energies can be several meV off.", "The opposed moments on Ti are too small to count in the order's name, and over 0.5 μB they would make it ferrimagnetic.", "This is the lowest state found from ten collinear starts. The list's distances and energies, per Mn, are from rougher runs with fewer k-points, on the structure relaxed from parallel spins. With the two compared states relaxed and with the full k-points, the best other state of short period (spins opposed in none of the pairs at 3.66 Å, half at 4.62 Å and all at 6.53 Å) lies 69 meV per Mn higher. An order that turns over less often, as with two layers up and two down, or unevenly, as with one spin in four, lies closer to parallel spins, at +60 meV per Mn in the rougher runs, but isn't counted as the best other state. The list leaves out further states, from +106 up."]}}